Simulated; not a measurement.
{"formula": "SrAu2SnSe4", "space_group": "I222", "property": "point defect", "of": {"defect": "Al on Sn's site"}, "method": {"name": "r²SCAN+rVV10 supercell at one k-point, searched from several starting structures in PBEsol, corrected for its size, and set against HSE06's band edges", "program": "VASP 6.6.1, with our DFT code for the band edges and the permittivity, and pydefect 0.10.1 for the correction", "known_error": "Twenty-four acceptors' levels were 0.26 eV from measured ones on average, and mostly too deep; formation energies were 0.5 eV off for Schottky and Frenkel pairs, nearly all in halides, and a like calculation of neutral oxygen vacancies was 0.8 eV off."}, "notes": ["Charges from +1 to −1 were calculated, in a supercell of 48 atoms whose images lie 11.4 Å apart. There, at one mean-value k-point, away from Γ, VASP relaxed ten defect structures with PBEsol, and then, with r²SCAN+rVV10, the best at each charge that the defect held. A relaxation stops, often at its first step in the second functional, once it is predicted to gain under 4 meV more in the first or 8 meV in the second, and that gain is counted. One that runs out of steps may have up to 50 meV left. The size correction (after Kumagai and Oba) uses a static permittivity of 9 to 20 by axis.", "Only the nearest neighbours are listed, so longer bonds may be left out."], "caution": "Some of these results are doubtful; see the notes after them.", "structure": {"cell": {"a": 6.806, "b": 7.849, "c": 8.288}, "sites": [["Sr", "2a", 0, 0, 0], ["Au", "4h", 0.5, 0.3105, 0], ["Sn", "2d", 0, 0.5, 0], ["Se", "8k", 0.2136, 0.3077, 0.1776]], "relaxed_in": "r²SCAN+rVV10", "starting_structure": "a calculated one, made by putting other elements into a structure from the Materials Project or the Crystallography Open Database and relaxing it with the learned potential PET-OMat"}, "values": {"host_band_gap_eV": 1.31, "stable_charges": [0, -1], "transition_levels": [{"charges": "0/-1", "above_valence_band_eV": 0.04, "below_conduction_band_eV": 1.27, "kind": "shallow acceptor"}], "formation_energy_with_fermi_level_at_valence_band_top_eV": {"0": 0.4, "-1": 0.44}, "formation_energy_with_fermi_level_in_mid_gap_eV": -0.22, "growth_for_these_energies": {"favours_the_defect": "most", "chemical_potentials_from_elements_at_0_K_eV": {"Al": -2.46, "Sn": -0.98}, "in_equilibrium_with": ["the phases into which the crystal would decompose, in its place", "elemental Au", "solid AuSe from the Materials Project", "solid SnSe₂ from the Materials Project", "solid Sr₂SnSe₅ from the Materials Project", "solid SrAl₂Se₄ from the Materials Project"]}}, "ground_state": {"method": "r²SCAN+rVV10", "program": "our DFT code", "energy_above_hull_meV_per_atom": 54, "magnetic_order": "none"}, "notes_on_the_results": {"notes": ["Aligned by the mean electrostatic potential, HSE06's valence-band top lies 0.20 eV below r²SCAN+rVV10's, and its conduction-band bottom 0.21 eV above r²SCAN+rVV10's, whose gap is 0.90 eV with the supercell's settings. These values leave out spin–orbit coupling, which narrows the ground state's gap by 0.03 eV. Unless it is said below, a deep level stays put while those edges move, so its depth changes by that edge's shift.", "The level (0/−1) is shallow: no deeper state of its hole was found by a search that began in PBEsol, and a hydrogen-like model with a calculated band mass of 0.58 free-electron masses binds it by roughly 0.04 eV.", "At a charge of −1, it has 4 Se at 2.41 Å, where Sn had 4 Se at 2.56 Å.", "These energies put the crystal 54 meV per atom above its competing phases of other formulas, so it is taken as level with them, which narrows the chemical potentials' range or fixes them.", "With the Fermi level at the valence-band top, the formation energy is 0.69 eV at a charge of +1. By these runs that charge is never stable, and in a larger cell the defect may not keep it.", "With the Fermi level less than 0.87 eV below the conduction-band bottom its energy is below zero, so it would form until it had pushed the Fermi level back. No growth is in equilibrium with so unstable a crystal. Its own atoms' chemical potentials are on average 0.05 eV higher than those that are used, and one element's may be many times that, which would shift the formation energies, but not the levels.", "The remaining notes are on the crystal's structure and ground state.", "At its size, the gap in r²SCAN+rVV10 is typically 20 to 40% too narrow, by our tests, and can be under half the real one."]}, "run_times": {"this_property": ["Our DFT code, r²SCAN single point, 2 runs (8 atoms): 11 s (45 k-points) and 18 s (192 k-points) on 4 vCPUs (AMD EPYC).", "Our DFT code, r²SCAN single point with band energies, 2 runs (8 atoms, 108 k-points): 18 s (bands at 8 k-points) and 38 s (bands at 95 k-points) on 4 vCPUs (AMD EPYC).", "Our DFT code, HSE06 single point with band energies (8 atoms, 4×4×4 k-mesh, bands at 1 k-point): 74 s on 16 vCPUs (Intel Xeon).", "Our DFT code, r²SCAN single point with band energies (8 atoms, 108 k-points, bands at 4 k-points): 7 s on 4 vCPUs (AMD EPYC).", "Our DFT code, r²SCAN DFPT Γ-point phonons, permittivity and Born charges with their ground state (8 atoms, 108 k-points, further k-points of its own for the field's response): 93 s on 16 vCPUs (Intel Xeon).", "Our DFT code, r²SCAN DFPT Γ-point phonons with their ground state (8 atoms, 384 k-points): 3.1 min on 16 vCPUs (Intel Xeon).", "pydefect, finite-size charge corrections, 10 runs: 1 to 4 s each on 4 vCPUs (AMD EPYC), summing to 20 s.", "Its runs, timed or not, include those on the perfect crystal, and any on an element, but not those behind its hull of competing phases."]}}